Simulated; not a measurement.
{"formula": "FeSbO4", "space_group": "Cmmm", "property": "surface energy and band edges", "of": {"face": "(1 1 1)", "termination": "2 O, with FeSb at 0.78 Å beneath it as cut"}, "method": {"name": "r²SCAN+U (U = 2.5 eV on Fe) on a slab, with HSE06 for the band edges that are marked so", "program": "dft", "known_error": "Magnets with a gap are untested, and on ten faces of other crystals ionisation energies were on average 0.8 eV too low in r²SCAN and 0.4 eV off in HSE06, and up to 1.7 and 1.1 too low. No slab in those tests had a U."}, "notes": ["The slab was started in the crystal's magnetic order, and no other was tried at the face.", "The band edges are the crystal's own, and leave out the face's states in the gap.", "The moments are sizes, for each element's outermost atoms, however deep those lie. Each is within a sphere whose radius is about 0.4 of its atom's shortest bond, so a change in that bond at the face changes the value by that alone.", "The cut breaks 7.7 Fe–O (2.00 Å) and 7.7 Sb–O (2.01 Å) bonds per nm², for the two new faces together.", "With a U, the d or f electrons at a face may have several states, and no other was sought.", "The slab is bare and stoichiometric. A learned potential (PET-OMat) chose its cut and starting positions, from which r²SCAN+U relaxed it, with its middle held. A reconstruction may have been missed.", "The values leave out spin–orbit coupling.", "The remaining notes are on the crystal's structure and ground state.", "In our tests on oxides, the gap in r²SCAN with a U missed measured ones by 0.5 eV on average, and was about as often too wide as too narrow.", "r²SCAN+U can choose the wrong magnetic order, or give one to a crystal that really has none."], "values": {"surface_energy_J_per_m2": 1.56, "ionisation_energy_eV": 7.65, "electron_affinity_eV": 5.32, "ionisation_energy_hse06_eV": 8.34, "electron_affinity_hse06_eV": 5.11, "gap_at_face_eV": 1.73, "filled_surface_states_above_valence_top_eV": 0.45, "empty_surface_states_below_conduction_bottom_eV": 0.15, "tensile_surface_stress_averaged_over_directions_N_per_m": 2.0, "outer_atoms_move_out_from_slab_middle_A": {"O": 0.0}, "moment_within_spheres_of_topmost_atoms_μB": {"Fe": 3.85}, "their_moment_within_spheres_in_the_crystal_μB": {"Fe": 4.03}}, "structure": {"cell": {"a": 6.452, "b": 6.693, "c": 3.091}, "sites": [["Fe", "2a", 0, 0, 0], ["Sb", "2c", 0.5, 0, 0.5], ["O", "4h", 0.1968, 0, 0.5], ["O", "4i", 0, 0.3075, 0]], "relaxed_in": "r²SCAN+U (U = 2.5 eV on Fe)", "starting_structure": "a calculated one from the Materials Project", "slab": {"atoms": 36, "thickness_A": 15.4, "surface_cell": {"a": 4.65, "b": 5.58, "gamma": 91.8}}}, "ground_state": {"method": "r²SCAN+U", "program": "dft", "energy_above_hull_meV_per_atom": 0, "magnetic_order": "antiferromagnetic"}, "run_times": {"this_property": ["The learned potential PET-OMat, first guess at the structure, which DFT may not use (12 atoms): 9 s on 4 vCPUs (Intel Xeon).", "The learned potential PET-OMat, screening and relaxations of candidate slabs, 3 runs (at most 96 atoms): from 77 s (1 face) to 4.9 min (13 faces) on 16 vCPUs (AMD EPYC), summing to 7.9 min.", "r²SCAN+U relaxation in a fixed cell (48 atoms, 9 k-points, spin-polarised, cell with vacuum, 6 steps): 86 s on 4 vCPUs (Intel Xeon 6975P-C).", "r²SCAN+U single point (48 atoms, 16 k-points, spin-polarised, cell with vacuum): 3 s on one H100 GPU.", "r²SCAN+U single point (12 atoms, 128 k-points, spin-polarised): 10 s on 4 vCPUs (Intel Xeon 6975P-C).", "r²SCAN+U relaxation in a fixed cell, 5 runs (spin-polarised, cell with vacuum): from 26 s (24 atoms, 12 k-points, 5 steps) to 90 s (60 atoms, 9 k-points, 7 steps) on 16 vCPUs (AMD EPYC), summing to 4.0 min.", "r²SCAN+U single point, 7 runs (spin-polarised, cell with vacuum): from 15 s (36 atoms, 6 k-points) to 56 s (72 atoms, 16 k-points) on 16 vCPUs (AMD EPYC), summing to 3.9 min.", "r²SCAN+U single point, 3 runs (spin-polarised): from 17 s (12 atoms, 84 k-points) to 36 s (24 atoms, 9 k-points, cell with vacuum) on 4 vCPUs (AMD EPYC), summing to 71 s.", "r²SCAN+U single point with band energies, 3 runs (spin-polarised, cell with vacuum): from 77 s (72 atoms, 16 k-points, bands at 13 k-points) to 2.4 min (60 atoms, 12 k-points, bands at 29 k-points) on 16 vCPUs (AMD EPYC), summing to 5.1 min.", "r²SCAN+U single point with band energies (12 atoms, 50 k-points, bands at 1 k-point, spin-polarised): 8 s on 4 vCPUs (AMD EPYC).", "HSE06 single point with band energies (12 atoms, 50 k-points, bands at 3 k-points, spin-polarised): 14 s on 16 vCPUs (AMD EPYC).", "HSE06 single point, 3 runs (spin-polarised, cell with vacuum): from 56 s (24 atoms, 9 k-points) to 1.9 min (36 atoms, 6 k-points) on 16 vCPUs (AMD EPYC), summing to 4.3 min.", "Together these used 7.0 vCPU-hours and 3 s of an H100.", "These runs were for 3 cuts of its faces together."]}}